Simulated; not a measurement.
{"formula": "CaMg2MnS4", "space_group": "I4/mmm", "property": "electric field gradients and quadrupole couplings", "method": {"name": "r²SCAN", "program": "dft", "known_error": "In our tests on 74 crystals, none a known magnet or with a U, 83 quadrupole couplings lay typically 10% from the measured ones, but small ones can be far off, and in four salts with nearly degenerate d orbitals Fe's Mössbauer splittings were mostly 1.6 to 3 times too large."}, "notes": ["The gradients are for atoms at rest. Vzz is the tensor's principal value of largest size. A coupling is the size of eQVzz/h, for the isotope's tabulated quadrupole moment Q (Stone, IAEA, INDC(NDS)-0833, 2021). A site's number counts its element's sites in the structure's order.", "The gradients are those of the magnetic state, whose order, uneven filling of the orbitals or slight distortion can give a site a gradient or an asymmetry that the structure's symmetry forbids. Where it makes a site's atoms differ, the largest is given. An NQR line leaves out the hyperfine field of that order, which would split it.", "The remaining notes are on the crystal's structure and ground state.", "r²SCAN can choose the wrong magnetic order, or give one to a crystal that really has none."], "caution": "The crystal's structure or ground state is in some doubt; see the notes after the results.", "structure": {"cell": {"a": 5.374, "c": 10.542}, "sites": [["Ca", "2a", 0, 0, 0], ["Mg", "4d", 0, 0.5, 0.25], ["Mn", "2b", 0, 0, 0.5], ["S", "4c", 0, 0.5, 0], ["S", "4e", 0, 0, 0.2623]], "relaxed_in": "r²SCAN", "starting_structure": "a calculated one from the Alexandria database"}, "values": {"sites": {"Ca": {"Vzz_1e21_V_per_m2": 1.83, "asymmetry": 0.0, "isotope": "43Ca", "quadrupole_coupling_size_MHz": 1.81, "highest_NQR_line_MHz": 0.388}, "Mg": {"Vzz_1e21_V_per_m2": -0.34, "asymmetry": 0.0, "isotope": "25Mg", "quadrupole_coupling_size_MHz": 1.65, "highest_NQR_line_MHz": 0.496}, "Mn": {"Vzz_1e21_V_per_m2": -3.92, "asymmetry": 0.0, "Vzz_axis": "along c (towards a neighbouring S)", "isotope": "55Mn", "quadrupole_coupling_size_MHz": 31.3, "highest_NQR_line_MHz": 9.38}, "S1": {"Vzz_1e21_V_per_m2": -5.38, "asymmetry": 0.14, "isotope": "33S", "quadrupole_coupling_size_MHz": 9.03, "highest_NQR_line_MHz": 4.53}, "S2": {"Vzz_1e21_V_per_m2": -1.61, "asymmetry": 0.0, "isotope": "33S", "quadrupole_coupling_size_MHz": 2.71, "highest_NQR_line_MHz": 1.35}}}, "ground_state": {"method": "r²SCAN", "program": "dft", "energy_above_hull_meV_per_atom": 61, "magnetic_order": "antiferromagnetic"}, "notes_on_the_results": {"notes": ["By Löwdin's projections, Mn's d orbitals hold 5.34 electrons, and dxy + dx²−y² − (dxz + dyz)/2 − dz² is −0.02, with z along the axis of Vzz. These counts move charge from anions to cations, so they compare only between sites with like neighbours, and to about 0.03 electron. A positive imbalance makes Vzz more positive, but uneven p orbitals, which aren't counted, often outweigh it.", "The remaining notes are on the crystal's structure and ground state.", "Without a U, the gap in r²SCAN of a compound with moments on an open d shell can be several times too narrow."]}, "run_times": {"this_property": ["r²SCAN single point with electric field gradients (16 atoms, 128 k-points, spin-polarised): 13 s on 16 vCPUs (AMD EPYC).", "r²SCAN single point (16 atoms, 128 k-points, spin-polarised): 18 s on 16 vCPUs (AMD EPYC).", "Together these used 8.3 vCPU-minutes."]}}